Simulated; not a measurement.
{"material": "AlN with Mg on 16.7% of the cation sites and Si on 16.7% of the cation sites, as a (0001) film at -3% biaxial strain", "series": ["AlN with 8 Mg on cation sites and 8 X on cation sites, in a cell of 48 formula units, as a film at -3% strain: the element X changes", "AlN with n Mg on cation sites and n Si on cation sites, in a cell of 48 formula units, as a film at -3% strain: the number n changes", "AlN with 8 Mg on cation sites and 8 Si on cation sites, in a cell of 48 formula units, as a film: the strain changes", "AlN with 8 X on cation sites and 8 Si on cation sites, in a cell of 48 formula units, as a film at -3% strain: the element X changes"], "method": "Plane-wave PAW DFT in our DFT code, with static nuclei, in a neutral periodic cell of 48 formula units, Al32Mg8Si8N48. Structures were searched with the learned potential PET-MAD, which also proposed the steps, and relaxed on r²SCAN+rVV10's forces at the k-point (¼, ¼, ¼). Values in r²SCAN, PBEsol and LDA are each relaxed again in that functional, on its own lattice, and HSE06's are single points on the r²SCAN+rVV10 structures. Energies, gaps and charges are taken on four k-points that include Γ, after a search for lower electronic states, which also tries spin in the main method, and in the others if the gap is narrow. A gap is between the last filled and the first empty level there, a defect's included. The smooth cutoff is centred at 570 eV, or 510 eV in HSE06. The film is a bulk cell with no surfaces, whose plane is held at this strain from the same composition's stress-free wurtzite phase (positive is tensile). Its height is free. The cations are in one fixed quasi-random arrangement. Coordinations are Hoppe's effective ones, with their weighted bond lengths. The dopants' and vacancies' sites aren't searched again in the reversed state, so it can differ in energy. Uniform reversal is a climbing elastic band on which the columns of atoms along c are held in step. The atoms are otherwise free. A barrier is its top over the starting state. That top wasn't tested for a second unstable direction, so a lower way may lie beside it. The polarisation is half the charge that a reversal moves along c, by Berry phases. Those phases, and the images' and the reversed state's energies, are at (¼, ¼, ¼). The steepest slope is the field along c at which the band's own path would run downhill throughout. Nothing is relaxed in a field, so it only estimates the intrinsic coercive field. Real films switch by nuclei and moving walls, at lower fields. The free path holds no atoms, and its barrier depends on the cell's size. It was searched with PET-MAD, on which its way between the saddles rests. The other methods have only the saddle that is highest in the main one.", "known_errors": ["The checks against measurements give mean differences, for r²SCAN+rVV10 unless another method is named. Our marks were set beforehand. A value's is in brackets, and changes between compositions or stresses have to be within 50% of their size, with 80% going the right way.", "The polarisation, against the remanent one of AlScN, AlBN, AlYN, AlGdN, GaScN and ZnMgO films: 7% off on 15 values (mark 10%); the changes are 37% off; 6 of 6 go the right way. This met our marks.", "The steepest slope of a uniform reversal's energy against its polarisation, in stress-free cells, against alloy films' coercive fields: 4.0 times as large on 9 values (mark 50%). This missed our marks. In clamped AlScN it's 6 times. Films switch by nuclei and moving walls.", "That slope's relative changes, against those of coercive fields: the changes are 39% off; 12 of 14 go the right way. This met our marks.", "Barriers have no measured values. Other dopants weren't checked, nor the effects of vacancies.", "VASP's r²SCAN+rVV10 differs by 1% on 6 barriers (of 228 meV per formula unit on average).", "In undoped crystals, on 24 barriers (of 409 meV per formula unit on average), the differences from the RPA are 3% for r²SCAN+rVV10, 4% for r²SCAN, 8% for PBEsol, 4% for LDA and 2% for HSE06.", "The free path is searched twice, the second time harder, and the lower sound one is kept. ", "Our DFT code warns that the Berry phases' mesh is coarse, but 2×2×4 k-points changed 7 polarisations by 0.2% at most.", "Another quasi-random arrangement of the dopants changed 12 uniform barriers by 4% on average, and 19 meV per formula unit at most."], "starting_state": {"r²SCAN+rVV10": {"a_A": 3.023, "c_A": 5.068, "c_over_a": 1.677, "mean_u": 0.3736, "least_and_most_buckling_of_a_column_A": [0.51, 0.75], "volume_per_cation_site_A3": 20.05, "by_element": {"Al": {"coordination": 3.9, "bond_A": 1.857, "bader_charge_e": 2.5}, "Mg": {"coordination": 3.9, "bond_A": 1.993, "bader_charge_e": 1.69}, "Si": {"coordination": 3.9, "bond_A": 1.749, "bader_charge_e": 3.17}, "N": {"coordination": 3.7, "bond_A": 1.845, "bader_charge_e": -2.48}}, "mean_stress_in_the_plane_GPa": -15.1}, "gap_eV": {"r²SCAN+rVV10": 3.64, "HSE06": 4.46}}, "uniform_reversal": {"by the layered hexagonal structure": {"motion": "Each buckled layer flattens, and buckles the other way.", "barrier_meV_per_formula_unit": {"r²SCAN+rVV10": 646.4, "r²SCAN": 639.8, "PBEsol": 615.0, "LDA": 633.6, "HSE06": 643.0}, "polarisation_uC_per_cm2": {"r²SCAN+rVV10": 149.2, "r²SCAN": 148.7, "PBEsol": 148.5, "LDA": 151.1}, "steepest_slope_as_a_field_there_and_back_MV_per_cm": {"r²SCAN+rVV10": [54.4, 55.5], "r²SCAN": [55.5, 56.9], "PBEsol": [49.6, 50.7], "LDA": [51.3, 52.5]}, "reversed_state's_energy_meV_per_formula_unit": {"r²SCAN+rVV10": 0.6, "r²SCAN": 0.7, "PBEsol": 0.5, "LDA": 0.4}, "r²SCAN+rVV10": {"anions'_mean_travel_against_the_cations_A": 1.281, "effective_charge_of_an_anion_over_that_travel_e": -2.92, "images": {"charge_switched_uC_per_cm2": [0.0, 4.7, 16.8, 39.6, 71.8, 110.3, 151.4, 189.7, 226.6, 258.5, 282.0, 294.1, 298.4], "energy_meV_per_formula_unit": [0.0, 21.1, 98.0, 252.3, 449.5, 597.8, 646.5, 601.6, 459.5, 261.0, 99.4, 21.4, 0.6], "largest_force_left_eV_per_A": 0.08}}, "top": {"r²SCAN+rVV10": {"a_A": 3.023, "c_A": 4.902, "c_over_a": 1.622, "mean_u": 0.5018, "least_and_most_buckling_of_a_column_A": [-0.03, 0.0], "volume_per_cation_site_A3": 19.4, "by_element": {"Al": {"coordination": 3.3, "bond_A": 1.776, "bader_charge_e": 2.51}, "Mg": {"coordination": 3.5, "bond_A": 1.916, "bader_charge_e": 1.69}, "Si": {"coordination": 3.3, "bond_A": 1.673, "bader_charge_e": 3.17}, "N": {"coordination": 3.3, "bond_A": 1.768, "bader_charge_e": -2.49}}, "mean_stress_in_the_plane_GPa": -42.1}, "gap_eV": {"r²SCAN+rVV10": 3.35, "HSE06": 4.09}}}}, "lowest_free_path_found": {"search": "PET-MAD relaxed 10 paths, towards 1 reversed state. The one that was kept, by its r²SCAN+rVV10 top, began as the route by the layered hexagonal structure, taken by single columns. It has 22 high summits in PET-MAD, of which r²SCAN+rVV10 refined 1.", "barrier_meV_per_formula_unit": {"r²SCAN+rVV10": 89.3, "r²SCAN": 85.5, "PBEsol": 88.0, "LDA": 91.5, "HSE06": 87.3}, "r²SCAN+rVV10": {"barrier_eV_per_cell": 4.29, "barrier_over_the_lowest_uniform_one": 0.14, "columns_at_the_top": {"under a fifth of the way": 11, "on their way": 1, "over four fifths of the way": 12}}, "top": {"r²SCAN+rVV10": {"a_A": 3.023, "c_A": 5.175, "c_over_a": 1.712, "mean_u": 0.5097, "least_and_most_buckling_of_a_column_A": [-0.79, 0.81], "volume_per_cation_site_A3": 20.48, "by_element": {"Al": {"coordination": 3.9, "bond_A": 1.853, "bader_charge_e": 2.5}, "Mg": {"coordination": 3.9, "bond_A": 1.99, "bader_charge_e": 1.69}, "Si": {"coordination": 3.7, "bond_A": 1.735, "bader_charge_e": 3.15}, "N": {"coordination": 3.7, "bond_A": 1.84, "bader_charge_e": -2.48}}, "mean_stress_in_the_plane_GPa": -14.7}, "gap_eV": {"r²SCAN+rVV10": 2.94, "HSE06": 3.79}}}, "changes": {"from": "AlN with Mg on 16.7% of the cation sites and Si on 16.7% of the cation sites, as a (0001) film at 0% biaxial strain", "the barrier to uniform reversal by the layered hexagonal structure, in meV per formula unit": {"r²SCAN+rVV10": 213.0, "r²SCAN": 201.2, "PBEsol": 219.8, "LDA": 232.9, "HSE06": 210.9, "methods_agree_on_the_sign": "yes"}, "the barrier on the lowest free path found, in meV per formula unit": {"r²SCAN+rVV10": 2.3, "r²SCAN": 1.3, "PBEsol": 3.2, "LDA": 3.9, "HSE06": 1.8, "methods_agree_on_the_sign": "too close to tell"}, "the polarisation that reverses by the layered hexagonal structure, in μC/cm²": {"r²SCAN+rVV10": 14.8, "r²SCAN": 14.5, "PBEsol": 15.2, "LDA": 15.6, "methods_agree_on_the_sign": "yes"}}, "r²SCAN+rVV10_structure_at_the_top_by_the_layered_hexagonal_structure": {"cell_A": [[9.068, 0.0, 0.0], [0.0, 10.471, 0.0], [0.0, 0.0, 9.805]], "fractional_positions": {"Al": "0.0088 0.0000 0.9979; 0.1806 0.2507 0.0183; 0.9980 0.1668 0.2229; 0.9989 0.9951 0.4405; 0.1711 0.2534 0.4325; 0.0017 0.1632 0.7174; 0.1521 0.4065 0.7040; 0.9965 0.6727 0.2449; 0.1748 0.9076 0.2269; 0.9996 0.5033 0.4658; 0.9853 0.6654 0.6940; 0.1581 0.9230 0.7097; 0.3462 0.1621 0.2463; 0.5012 0.4187 0.2027; 0.4963 0.2568 0.5073; 0.3236 0.4966 0.9146; 0.4949 0.7456 0.9385; 0.4992 0.9146 0.1777; 0.5066 0.7469 0.4978; 0.5074 0.9200 0.7510; 0.8452 0.2549 0.9621; 0.6622 0.1747 0.2420; 0.6626 0.9936 0.4477; 0.8370 0.2413 0.4708; 0.6721 0.1570 0.6860; 0.8372 0.4111 0.6782; 0.6744 0.4823 0.9327; 0.8253 0.9151 0.1751; 0.6572 0.5076 0.5035; 0.8215 0.7608 0.4772; 0.6788 0.6680 0.7592; 0.8326 0.9239 0.7720", "Mg": "0.1711 0.4305 0.2342; 0.3250 0.0031 0.9515; 0.3396 0.9928 0.4816; 0.3228 0.1591 0.6880; 0.5006 0.4192 0.7226; 0.3342 0.6759 0.7202; 0.6588 0.0261 0.9853; 0.8426 0.7457 0.9672", "Si": "0.0091 0.4970 0.9723; 0.1634 0.7445 0.9269; 0.1655 0.7503 0.5088; 0.4981 0.2520 0.9185; 0.3408 0.6670 0.2133; 0.3277 0.5015 0.5179; 0.8235 0.4219 0.2636; 0.6646 0.6593 0.1720", "N": "0.0008 0.9903 0.2165; 0.1736 0.2475 0.2210; 0.0060 0.1643 0.4402; 0.1759 0.4238 0.4654; 0.9940 0.0014 0.7239; 0.1565 0.2495 0.7315; 0.0062 0.1693 0.0019; 0.1623 0.4178 0.9738; 0.9791 0.5045 0.2588; 0.1787 0.7368 0.2293; 0.0010 0.6773 0.4747; 0.1588 0.9012 0.4682; 0.9968 0.5011 0.6822; 0.1486 0.7532 0.7095; 0.0216 0.6511 0.9656; 0.1555 0.8932 0.9703; 0.3337 0.9971 0.2135; 0.5012 0.2573 0.2183; 0.3357 0.1734 0.4624; 0.4872 0.4286 0.4853; 0.3334 0.9824 0.7207; 0.5076 0.2422 0.7110; 0.3495 0.1819 0.9733; 0.4935 0.4147 0.9418; 0.3501 0.5159 0.2232; 0.5042 0.7395 0.2059; 0.3245 0.6638 0.4919; 0.5081 0.9019 0.4529; 0.3140 0.4969 0.7100; 0.5172 0.7506 0.7355; 0.3210 0.6653 0.9439; 0.5023 0.9069 0.9771; 0.6657 0.0072 0.2144; 0.8312 0.2647 0.2396; 0.6614 0.1664 0.4711; 0.8223 0.4160 0.4681; 0.6711 0.9973 0.7191; 0.8369 0.2468 0.6945; 0.6651 0.2044 0.9595; 0.8525 0.4239 0.9756; 0.6736 0.5021 0.2135; 0.8215 0.7431 0.2024; 0.6686 0.6638 0.4561; 0.8334 0.9225 0.4695; 0.6843 0.5034 0.7247; 0.8369 0.7564 0.7413; 0.6570 0.6496 0.9762; 0.8360 0.9268 0.9788"}}, "run_times": ["one route's r²SCAN+rVV10 relaxations and elastic bands in our DFT code, with starts and steps from PET-MAD (96 atoms): 704 s on 8 vCPUs (AMD EPYC 9755).", "a search for paths with PET-MAD, and its r²SCAN+rVV10 saddles in our DFT code, 2 runs (96 atoms): 3,214 to 6,092 s each on 16 vCPUs (AMD EPYC 9755, Intel Xeon 6975P-C).", "r²SCAN+rVV10 single points in our DFT code, with a search for lower electronic states and Bader charges (96 atoms): 253 s on 8 vCPUs (AMD EPYC 9755).", "the phases, bands and saddle relaxed again in r²SCAN, in our DFT code, with steps from PET-MAD (96 atoms): 622 s on 8 vCPUs (AMD EPYC 9755).", "r²SCAN single points in our DFT code, with a search for lower electronic states (96 atoms): 62 s on 8 vCPUs (AMD EPYC 9755).", "the phases, bands and saddle relaxed again in PBEsol, in our DFT code, with steps from PET-MAD (96 atoms): 445 s on 8 vCPUs (AMD EPYC 9755).", "PBEsol single points in our DFT code, with a search for lower electronic states (96 atoms): 59 s on 8 vCPUs (AMD EPYC 9755).", "the phases, bands and saddle relaxed again in LDA, in our DFT code, with steps from PET-MAD (96 atoms): 486 s on 8 vCPUs (AMD EPYC 9755).", "LDA single points in our DFT code, with a search for lower electronic states (96 atoms): 48 s on 8 vCPUs (AMD EPYC 9755).", "HSE06 single points in our DFT code, with a search for lower electronic states (96 atoms): 24 s on one H100.", "r²SCAN+rVV10 single points in our DFT code, with a search for lower electronic states and Berry phases (96 atoms): 172 s on 8 vCPUs (AMD EPYC 9755).", "r²SCAN single points in our DFT code, with a search for lower electronic states and Berry phases (96 atoms): 149 s on 8 vCPUs (AMD EPYC 9755).", "PBEsol single points in our DFT code, with a search for lower electronic states and Berry phases (96 atoms): 99 s on 8 vCPUs (AMD EPYC 9755).", "LDA single points in our DFT code, with a search for lower electronic states and Berry phases (96 atoms): 81 s on 8 vCPUs (AMD EPYC 9755)."]}